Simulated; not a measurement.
{"film": "amorphous In–Ga oxide (In:Ga = 1:1)", "defect": "one added H", "method": "Plane-wave PAW DFT in VASP 6.6.1, with the potentials In_d, Ga_d_GW, Zn, O and H, at 450 eV, in a periodic amorphous cell of about 72 metal atoms, made self-consistent at the one k-point (¼, ¼, ¼). Each run begins with a rough one in PBEsol, which in a charged cell gives a BRMIX warning, as it starts from neutral atoms. Every run is a single point at a structure that r²SCAN relaxed in our DFT code, in a cell that a learned potential had quenched. A defect's structure is a minimum from a search about one site. It needn't be the lowest there, nor its charge the stable one. The cell has one defect for about 100 O, and a uniform background cancels any charge. Its O are matched to the perfect film's by the least movement, which also names any vacant site, and a distance from the defect is from the nearest of that site and its H. r²SCAN and LAK are meta-GGAs, and HSE06 is a screened hybrid. A shift is a core electron's binding energy, as XPS sees it, less its element's mean in the perfect cell. An initial-state shift has no hole, and is that of the depth of r²SCAN's 1s level, for the metals too. A shift with the hole comes from the cost in total energy of taking an electron from one atom's O 1s, In 3d, Ga 2p or Zn 2p shell and out of the cell, while the valence electrons relax, without spin, and the atoms and the other core electrons are held. That cost less the 1s level's depth is set against its mean over eight O, or two atoms of that metal, drawn at random from the perfect cell, and the difference is added to the initial-state shift. A defect's cell is aligned with the perfect one on the levels of the half of the atoms that lie furthest from the defect. The atoms described are any hydroxyl's O, the nearest metal to any H on metal and, where electrons are trapped, the nearby metal or pair of metals whose spheres gain most s electrons in r²SCAN. Beside an H, those must also match the metals that hold the electrons in our DFT code. If that leaves no O or no metal, the most changed one is added, which is that within 4 Å whose 1s level the defect moves most, up or down. In, Ga and Zn count as bonded to O within 2.65, 2.35 and 2.5 Å, and to H within 2.45, 2.2 and 2.25, and H to O within 1.3.", "film's_making": "The film is modelled by 8 cubic, periodic and stoichiometric cells of 180 atoms, with no surface and no hydrogen of their own. A learned potential cooled each from a melt, at 10 K/ps from 1,900 to 700 K, at no pressure. r²SCAN relaxed the cells to zero pressure, though a cube keeps a shear stress of about 1 GPa, and aged them: it put a vacancy (neutral, and +2) or a proton at each O, or a hydride beside each metal atom, relaxed, undid that and relaxed again, and kept any form that was over 0.04 eV lower with no O–O or metal–metal bond. A wider search can still find lower ones. A sputtered or ALD film isn't made so, and its structure may differ.", "known_errors": "An initial-state shift can have the wrong sign beside a defect: in our first 450 or so defects, r²SCAN's hole added 0.4 to 1.0 eV at a hydroxyl, and took 0.3 to 1.0 eV from a metal with trapped electrons, 0.2 ± 0.1 from a hydride's metal and 0.1 ± 0.2 from an O beside a vacancy. Beside a charged defect that was alone, with no free carriers, the shifts would be roughly 0.2 eV higher for each positive charge and lower for each negative one, which can be 100% of them, and that isn't added. The few drawn atoms leave the zero of the shifts with a hole unsure by about 0.04 eV, or 8% of a shift of 0.5 eV. In five defects' cells, a cutoff of 600 eV or four k-points moved r²SCAN's shifts by at most 0.01 eV, or 2% of their mean size. Between gases, such shifts were within about 5% of those of PySCF with all electrons, though each metal had only two or three gases. No larger cell was tried, and no second code has repeated a film.", "lab_check": "Against hydroxyls' measured O 1s shifts in eight crystalline hydroxides and oxyhydroxides, r²SCAN's were 14% (0.16 eV) off on average, mostly too small, which passes our bar of 25%. LAK's and HSE06's were 12% off. In amorphous InGaZnO₄, ZnGa₂O₄ and ZnAl₂O₄, seven separations of O 1s from a metal's line, less the same in that metal's own oxide, were 92% (0.23 eV) off in r²SCAN, which misses that bar, though the sources themselves scatter by 0.1 to 0.3 eV. The shifts of metal–metal bonds in GaSe and InSe had the right sign and were 33% too small, but are too few for a test. No shift at a vacancy or a hydride was checked.", "series": "XPS shifts: added H atoms in amorphous In–Ga oxide (In:Ga = 1:1)", "cell": {"name": "cell 4, site 163", "atoms_with_no_defect": "In36 Ga36 O108", "side_Å": 13.31, "film's_density_g/cm³": 6.02}, "charge": "−1", "hydrogen_is": "a hydroxyl", "atoms_within_4_Å_of_the_defect_or_described_below,_by_their_numbers_in_this_cell,_xyz_in_Å": "H 180: 0.00 0.00 0.00; O 99: 0.82 0.19 0.53; O 163: -1.57 -0.19 -0.55; Ga 55: 0.87 2.03 0.65; In 23: 1.72 -1.74 0.63; In 2: -2.35 0.91 1.13; O 160: -0.77 2.17 1.56; O 72: 0.58 2.54 -1.09; In 3: -1.87 1.16 -2.14; O 156: -0.33 0.08 -3.32; In 4: -2.58 -2.04 -0.76; O 113: 3.00 -1.24 -1.04; O 123: -1.22 -2.67 -2.20; O 142: -2.97 -0.84 2.10; O 135: -0.33 -2.37 2.89; Ga 58: -0.14 -1.73 -3.34; O 122: -3.17 1.99 -0.51; O 133: 3.29 -1.02 1.79; O 173: -1.96 -3.30 0.73; O 139: 2.13 2.74 1.83; In 27: 0.04 -3.84 1.10", "about_this_form": ["Its H is bonded as at charge +1, and metals nearby trap the two further electrons. Except in Ga-rich films with no In, such forms nearly always lie over their site's form at +1 in HSE06, even with the Fermi level at the conduction edge.", "The film doesn't go back once this defect is undone, so its changes include a lasting rearrangement."], "atoms": [{"line": "O 1s of atom 99", "is": "a hydroxyl's O", "neighbours_(and_how_many_O_each_metal_has)": "Ga at 1.85 Å (4 O), In at 2.14 Å (3 O); H at 0.992 Å", "from_the_defect_Å": 0.99, "in_the_perfect_film": "Ga at 1.84 Å (4 O), In at 2.02 Å (4 O), In at 2.25 Å (5 O)", "moved_from_there_Å": 0.64, "initial-state_shift_in_r²SCAN_eV": 0.16, "of_which_the_change_from_the_perfect_film_eV": 0.62, "shift_with_the_hole_eV": {"r²SCAN": 0.91, "LAK": 0.99, "HSE06": 0.91}}, {"line": "In 3d of atom 23", "is": "a metal with a share of the trapped electrons", "neighbours": "O at 2.08, 2.14 and 2.16 Å; nearest metal In at 2.73 Å", "from_the_defect_Å": 2.53, "in_the_perfect_film": "O at 2.00, 2.02, 2.10 and 2.14 Å; nearest metal In at 3.19 Å", "moved_from_there_Å": 0.44, "s_electrons_gained_in_r²SCAN": 0.19, "initial-state_shift_in_r²SCAN_eV": -0.33, "of_which_the_change_from_the_perfect_film_eV": 0.16, "shift_with_the_hole_eV": {"r²SCAN": -0.79, "LAK": -0.83, "HSE06": -0.85}}], "other_atoms_within_4_Å": {"columns": "the atom (and its neighbours), its distance from the defect in Å, its initial-state shift in r²SCAN, and the change in that from the perfect film, in eV", "rows": ["O 163 (In3) 1.68 0.13 0.39", "Ga 55 (4 O) 2.31 0.16 0.32", "In 2 (5 O) 2.76 0.46 0.20", "O 160 (InGa2) 2.78 0.35 0.46", "O 72 (Ga2) 2.83 -0.16 0.15", "In 3 (5 O) 3.07 0.19 0.18", "O 156 (InGa2) 3.34 0.39 0.05", "In 4 (5 O) 3.37 -0.15 0.18", "O 113 (In2Ga) 3.41 -0.38 -0.14", "O 123 (InGa2) 3.67 0.17 -0.21", "O 142 (InGa2) 3.73 0.58 0.04", "O 135 (InGa2) 3.75 -0.24 -0.52", "Ga 58 (4 O) 3.77 0.08 -0.17", "O 122 (In4) 3.78 0.04 0.11", "O 133 (In2Ga) 3.88 -0.42 -0.04", "O 173 (In2Ga) 3.91 -0.32 0.11", "O 139 (InGa2) 3.92 0.53 0.13", "In 27 (5 O) 3.99 -0.29 0.20"]}, "initial-state_shifts_in_r²SCAN_of_the_cell's_107_O_other_than_a_hydroxyl's": {"mean_change_from_the_perfect_film_of_the_12_within_4_Å_eV": 0.04, "greatest_eV": {"here": 0.78, "at_the_same_sites_in_the_perfect_film": 0.99}, "number_over_+0.8_eV": {"here": 0, "at_the_same_sites_in_the_perfect_film": 1}}, "rough_addition_to_the_shifts_beside_the_defect_if_it_were_alone,_with_no_background_or_free_carriers,_as_a_point_charge_in_the_film's_calculated_static_permittivity_eV": -0.2, "mean_seconds_for_one_hole_on_16_vCPUs,_with_the_last_two_starting_from_r²SCAN's_orbitals": {"the start in PBEsol": 634, "r²SCAN": 592, "LAK": 670, "HSE06": 3382}, "run_times": ["r²SCAN ground state, with core levels and field gradients, in VASP, 2 runs (180 to 181 atoms): 555 to 800 s each on 16 vCPUs (AMD EPYC, Intel Xeon).", "single points with a core hole in r²SCAN, then LAK, then HSE06, in VASP, 2 runs (181 atoms): 4,054 to 6,505 s each on 16 vCPUs (AMD EPYC).", "LAK ground state, with core levels and field gradients, in VASP (181 atoms): 1,194 s on 16 vCPUs (AMD EPYC).", "HSE06 ground state, with core levels and field gradients, in VASP (181 atoms): 3,170 s on 16 vCPUs (Intel Xeon)."]}